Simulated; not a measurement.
{"formula": "Na3TiF6", "space_group": "P2_1/c", "property": "band gap", "method": {"name": "HSE06, without phonons or spin–orbit coupling", "program": "dft", "known_error": "In our tests on 44 magnetic insulators of 3d metals, HSE06 missed the measured gap, mostly an edge of absorption, by 0.7 eV on average, and was usually too wide."}, "notes": ["Excitations within a partly filled d shell can absorb light far below this gap.", "Coordinates of k are in the reciprocal axes of the conventional cell.", "The remaining notes are on the crystal's structure and ground state.", "r²SCAN+U can choose the wrong magnetic order, or give one to a crystal that really has none.", "A U can give moments to a compound with one d electron that really has none, as it does the metal SrVO₃, and VO₂, whose ions really pair."], "caution": "The crystal's structure or ground state is in some doubt; see the notes after the results.", "values": {"band_gap_eV": 3.36, "gap_type": "direct", "valence_top_at": "Γ", "conduction_bottom_at": "Γ", "least_direct_gap_eV": 3.36, "sizes_of_the_largest_moments_within_atomic_spheres_μB": {"Ti": 0.72}}, "structure": {"cell": {"a": 5.527, "b": 5.71, "c": 9.615, "beta": 123.78}, "sites": [["Na", "2a", 0, 0, 0], ["Na", "4e", 0.2265, 0.0605, 0.7417], ["Ti", "2d", 0.5, 0, 0.5], ["F", "4e", 0.1471, 0.1768, 0.443], ["F", "4e", 0.2563, 0.7202, 0.4246], ["F", "4e", 0.3923, 0.0635, 0.2668]], "relaxed_in": "r²SCAN+U (U = 1.4 eV on Ti)", "starting_structure": "a calculated one from the Materials Project"}, "ground_state": {"method": "r²SCAN+U", "program": "dft", "energy_above_hull_meV_per_atom": 0, "band_gap_eV": 2.05, "magnetic_order": "ferromagnetic", "kind_of_order_is_decided_in_this_method": false}, "notes_on_the_results": {"notes": ["Both edges belong to the majority spin.", "The conduction bands are as low at the zone-boundary point k = (0.5, 0, 0), to within 0.01 eV.", "The remaining notes are on the crystal's structure and ground state.", "The magnetic order is undecided, since the lowest states are too close to rank with confidence."]}, "run_times": {"this_property": ["HSE06 single point with band energies (20 atoms, 36 k-points, bands at 6 k-points, spin-polarised): 62 s on 16 vCPUs (AMD EPYC)."]}}